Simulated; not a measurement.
{"formula": "YCuO2", "space_group": "R-3m", "property": "band gap under pressure", "method": {"name": "r²SCAN, from cells of slightly less and more volume with the shape and atoms relaxed, at 0 K", "program": "dft", "known_error": "In our tests of r²SCAN on nine mostly stiff crystals without moments, the gap's dE/d ln V was on average 1.0 eV from the measured one and its dE/dP 7 meV per GPa, though a soft crystal's error per GPa can be many times that."}, "notes": ["The remaining notes are on the crystal's structure and ground state.", "r²SCAN binds monovalent Cu in oxides too weakly against divalent Cu and the metal, by about 0.1 eV for each Cu atom in our test against measurement. So it makes Cu₂O unstable against CuO and Cu, though the real one is stable.", "r²SCAN puts Cu's and Ag's filled d levels too high, so such a compound's gap is typically 0.8 to 1.5 eV too narrow, and can close."], "caution": "Some of these results are doubtful; see the notes after them.", "structure": {"cell": {"a": 3.533, "c": 17.001}, "sites": [["Y", "3a", 0, 0, 0], ["Cu", "3b", 0, 0, 0.5], ["O", "6c", 0, 0, 0.3936]], "relaxed_in": "r²SCAN", "starting_structure": "a calculated one from the Materials Project"}, "values": {"gap_slope_with_pressure_meV_per_GPa": 0.3, "gap_slope_with_log_volume_eV": -0.04, "least_direct_gap_slope_with_log_volume_eV": -0.02, "hydrostatic_bulk_modulus_GPa": 124}, "ground_state": {"method": "r²SCAN", "program": "dft", "energy_above_hull_meV_per_atom": 21, "band_gap_eV": 2.92, "magnetic_order": "none"}, "notes_on_the_results": {"notes": ["With 2% less and more volume (steps of 0.02 in ln V), and the shape and atoms relaxed, the pressure changes by +2.58 and −2.38 GPa, which is a bulk modulus of 124 GPa. Each 1% of volume changes a by 0.42% and c by 0.16%.", "The r²SCAN gap changes by 0 meV when squeezed and by −2 meV when stretched, so dE/d ln V is −0.04 eV and dE/dP is 0.3 meV per GPa. The two sides differ, so that slope is rough.", "The least direct gap changes by −1 meV when squeezed and by −1 meV when stretched, so its dE/d ln V is −0.02 eV and its dE/dP is 0.2 meV per GPa. The two sides differ, so that slope is rough.", "A slope of under 1 eV in the volume is within the method's error, so even its sign is unsure."]}, "run_times": {"this_property": ["r²SCAN relaxation in a fixed cell, 5 runs (4 atoms, 784 k-points): from 9 s (1 step) to 19 s (3 steps) on 4 vCPUs (Intel Xeon), summing to 72 s.", "r²SCAN single point with band energies, 3 runs (4 atoms, 196 k-points): from 3 s (bands at 52 k-points) to 3 s (bands at 37 k-points) on 4 vCPUs (Intel Xeon), summing to 9 s.", "Together these used 5.4 vCPU-minutes."]}}